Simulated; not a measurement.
{"formula": "PbF2", "space_group": "Fm-3m", "property": "the elastic constants, and the bulk, shear and Young's moduli", "method": {"name": "small strains, starting from the crystal as relaxed in RPBE", "program": "our DFT code", "run_in": "RPBE", "as_run": ["Our DFT code strained the relaxed crystal, in RPBE."], "in_general": "The cell is strained slightly along each independent direction, its atoms are relaxed, and the elastic constants are read from the stresses, in the ground state's own method and magnetic order. The moduli are Hill's means for a dense polycrystal at 0 K. They say how a perfect crystal gives at first, and nothing of when it yields or breaks. Our DFT code, VASP or ABINIT gives the forces and stresses, and our own scripts fit the constants to them. Outside our DFT code they also relax the atoms, and they correct VASP's stress for its cutoff."}, "notes": ["Our DFT code strained the relaxed crystal, in RPBE."], "structure": {"cell": {"a": 6.099}, "sites": [["Pb", "4a", 0, 0, 0], ["F", "8c", 0.25, 0.25, 0.25]], "relaxed_in": "RPBE", "starting_structure": "a measured one from the Crystallography Open Database"}, "values": {"bulk_modulus_in_GPa": 57, "shear_modulus_in_GPa": 21, "Young's_modulus_in_GPa": 55}, "notes_on_the_results": {"notes": ["Elastic constants in GPa (atoms relaxed under strains of about 1%): C₁₁ = 92.7, C₁₂ = 38.7, C₄₄ = 17.2.", "A polycrystal, by Hill's mean: bulk modulus 56.7 GPa, shear modulus 20.6 GPa, Young's modulus 55.1 GPa, Poisson's ratio 0.34."]}, "run_times": {"this_calculation": ["Our DFT code, RPBE relaxation in a fixed cell for the elastic constants, 2 runs (3 atoms, 7×7×7 k-mesh, 3 steps): 3 to 5 s each on 4 vCPUs (Intel Xeon)."]}}